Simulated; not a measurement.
{"formula": "Rb2KLiBr4", "space_group": "Imma", "property": "spin–orbit splittings at the band edges", "method": {"name": "r²SCAN with spin–orbit coupling", "program": "dft", "known_error": "In our tests on 11 semiconductors with no atom heavier than tellurium, r²SCAN's split-off energies were typically 5% under the measured ones (in Carrier and Wei, arXiv:cond-mat/0403409), while its gaps are usually too narrow, and its spin splittings have had only one test against measurement (Sakano et al., arXiv:1205.3005)."}, "notes": ["The bands, and so the gap, were made self-consistent with spin–orbit coupling, with no atom moved.", "The crystal has an inversion, which with time reversal keeps every level twofold, so no band's spins are split.", "The remaining notes are on the crystal's structure and ground state.", "The gap of a halide in r²SCAN+rVV10 is typically 25 to 35% too narrow, by our tests."], "caution": "Some of these results are doubtful; see the notes after them.", "structure": {"cell": {"a": 9.183, "b": 9.121, "c": 12.868}, "sites": [["Rb", "4a", 0, 0, 0], ["Rb", "4c", 0.25, 0.25, 0.25], ["K", "4d", 0.25, 0.25, 0.75], ["Li", "4b", 0, 0, 0.5], ["Br", "8h", 0, 0.0087, 0.7248], ["Br", "8i", 0.2185, 0.25, 0.5038]], "relaxed_in": "r²SCAN+rVV10", "starting_structure": "a calculated one from the Alexandria database"}, "values": {"r²SCAN_gap_without_the_coupling_eV": 4.84, "r²SCAN_gap_with_the_coupling_eV": 4.68, "valence_top_at": "Γ", "conduction_bottom_at": "Γ", "valence_spin_splitting_meV": 0, "valence_spin_splitting_coefficient_α_eV_Å": 0, "conduction_spin_splitting_meV": 0, "conduction_spin_splitting_coefficient_α_eV_Å": 0}, "ground_state": {"method": "r²SCAN+rVV10", "program": "dft", "energy_above_hull_meV_per_atom": 67, "magnetic_order": "none"}, "notes_on_the_results": {"notes": ["Without the coupling, the valence edge at Γ has three levels within 1.0 meV. With it, the second pair of levels there lies 2.6 meV lower than the first, and the third 261 meV lower. The closest fit to one threefold level has a split-off energy of 260 meV. That doesn't count as a value, since without the coupling another level lies only 222 meV beyond them, and may be among those pairs.", "Without the coupling, the conduction edge isn't a threefold level that lies clear of the other bands, so it gets no split-off energy."]}, "run_times": {"this_property": ["r²SCAN single point, 2 runs (16 atoms): 12 s (16 k-points) and 21 s (72 k-points) on 4 vCPUs (Intel Xeon).", "r²SCAN single point with band energies (16 atoms, 16 k-points, bands at 55 k-points): 16 s on 16 vCPUs (Intel Xeon).", "r²SCAN single point with band energies (16 atoms, 16 k-points, bands at 4 k-points): 13 s on 4 vCPUs (Intel Xeon).", "r²SCAN+SOC single point with band energies (16 atoms, 16 k-points, with a search for the band edges over many further k-points): 39 s on 16 vCPUs (Intel Xeon).", "Together these used 18 vCPU-minutes."]}}